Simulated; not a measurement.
{"formula": "BaSr8In2", "space_group": "C2/m", "property": "magnetic ground state among collinear orders", "method": {"name": "r²SCAN", "program": "dft", "known_error": "On metals with no moment on V to Ni or in an f shell in our tests, it told rightly whether a magnet has a net moment or is an antiferromagnet in 4 of 7, gave moments to 7 of 18 that have no magnetic order, and made weak magnets' moments several times too large. Its competing phases and elements may have used any of our builds. Put on one zero, their energies agreed within 0.13 meV per atom in nine of ten, but about one magnetic run in fifty ended in another state."}, "notes": ["The moments are spins alone, and a site's is that within a sphere whose radius is about 0.4 of its atom's shortest bond.", "The polarisation is averaged over about 0.1 eV."], "caution": "Some of these results are doubtful; see the notes after them.", "structure": {"cell": {"a": 21.634, "b": 5.5, "c": 9.735, "beta": 112.66}, "sites": [["Ba", "2a", 0, 0, 0], ["Sr", "4i", 0.1076, 0, 0.4956], ["Sr", "4i", 0.1847, 0, 0.9388], ["Sr", "4i", 0.3089, 0, 0.698], ["Sr", "4i", 0.4526, 0, 0.269], ["In", "4i", 0.2987, 0, 0.3036]], "relaxed_in": "r²SCAN", "starting_structure": "a calculated one from the Alexandria database"}, "values": {"magnetic_order": "ferromagnetic", "kind_of_order_is_decided_in_this_method": false, "net_moment_μB_per_formula_unit": 0.61, "magnetisation_T": 0.013, "site_moments_μB": {"In": -0.06}, "spin_polarisation_at_fermi_level_percent": 16, "list_of_orders": [{"order": "parallel spins", "energy_meV_per_magnetic_atom": 0}, {"order": "no moments", "energy_meV_per_magnetic_atom": 29}]}, "ground_state": {"method": "r²SCAN", "program": "dft", "energy_above_hull_meV_per_atom": 54}, "notes_on_the_results": {"notes": ["By their coarse meshes of k-points, the list's energies can be several meV off.", "The magnetic order is undecided, since no order with opposed spins was tried. The values are for parallel spins. DFT often gives a metal weak moments that the real one lacks, so this one's may not be real.", "This is the lowest state found from two collinear starts. The list's distances and energies, per magnetic atom, are from rougher runs with fewer k-points, on the structure relaxed from parallel spins. With the two compared states relaxed and with the full k-points, the best other state lies 24 meV per magnetic atom higher. Most of the moment lies outside the spheres of the atoms that count as magnetic, so these energies aren't couplings between those atoms' spins. The atoms that count as magnetic here are 1/4 of the Sr and all of the In."]}}